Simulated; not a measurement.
{"formula": "Mg2Te3O8", "space_group": "C2/c", "property": "surface energy and band edges", "of": {"face": "(1 0 0)", "termination": "half a plane of O, with half a plane of Te at 1.00 Å, half a plane of O at 2.01 Å and O at 2.43 Å beneath it as cut"}, "method": {"name": "r²SCAN on a slab, with HSE06 for the band edges that are marked so", "program": "dft", "known_error": "In our tests on ten faces, ionisation energies were on average 0.4 eV off in HSE06 and 0.8 in r²SCAN, and up to 1.1 and 1.7 too low (MgO), and seven faces' affinities 0.3 and 0.4 eV off on average, and up to 0.9 and 1.2; the surface energy is untested."}, "notes": ["The band edges are the crystal's own, and leave out the face's states in the gap.", "The cut isn't flat, but goes round some atoms.", "The cut breaks 3.3 Mg–O (2.03 Å) and 3.3 Te–O (2.10 Å) bonds per nm², for the two new faces together.", "The slab is bare and stoichiometric. A learned potential (PET-OMat) chose its cut and starting positions, from which r²SCAN relaxed it, with its middle held. A reconstruction may have been missed.", "The values leave out spin–orbit coupling.", "The remaining notes are on the crystal's structure and ground state.", "The gap in r²SCAN is typically 20 to 30% too narrow, by our tests."], "caution": "Some of these results are doubtful; see the notes after them.", "values": {"surface_energy_J_per_m2": 0.54, "ionisation_energy_eV": 6.11, "electron_affinity_eV": 2.19, "ionisation_energy_hse06_eV": 6.62, "electron_affinity_hse06_eV": 1.85, "gap_at_face_eV": 3.36, "empty_surface_states_below_conduction_bottom_eV": 0.56, "tensile_surface_stress_averaged_over_directions_N_per_m": 0.3, "outer_atoms_move_out_from_slab_middle_A": {"O": -0.57}}, "structure": {"cell": {"a": 12.64, "b": 5.232, "c": 11.616, "beta": 98.52}, "sites": [["Mg", "8f", 0.2322, 0.1917, 0.3528], ["Te", "4e", 0, 0.8405, 0.25], ["Te", "8f", 0.1366, 0.1881, 0.0568], ["O", "8f", 0.0804, 0.0659, 0.3528], ["O", "8f", 0.1143, 0.1334, 0.636], ["O", "8f", 0.2005, 0.3544, 0.1926], ["O", "8f", 0.2369, 0.4916, 0.9733]], "relaxed_in": "r²SCAN", "starting_structure": "a calculated one from the Materials Project", "slab": {"atoms": 78, "thickness_A": 18.8, "surface_cell": {"a": 5.23, "b": 11.62, "gamma": 90.0}}}, "ground_state": {"method": "r²SCAN", "program": "dft", "energy_above_hull_meV_per_atom": 0, "magnetic_order": "none"}, "notes_on_the_results": {"notes": ["Relaxing moves O atoms by up to 1.0 Å, so the values are of a face that has rearranged, and may no longer end as it was cut.", "The surface energy isn't converged with thickness: a thinner slab gives 0.6 J/m².", "The gap at the face isn't converged with thickness: a thinner slab's is at most 2.87 eV.", "The surface stress isn't converged with thickness: a thinner slab gives 0.0 N/m.", "Another cut of this face gives 0.52 J/m², as the mean of its two sides."]}, "run_times": {"this_property": ["The learned potential PET-OMat, first guess at the structure, which DFT may not use (26 atoms): 8 s on 4 vCPUs (Intel Xeon).", "The learned potential PET-OMat, screening and relaxations of candidate slabs, 4 runs (at most 128 atoms): from 65 s (1 face) to 16 min (13 faces) on 16 vCPUs (AMD EPYC), summing to 25 min.", "r²SCAN relaxation in a fixed cell, 8 runs (cell with vacuum): from 14 s (26 atoms, 12 k-points, 8 steps) to 67 s (78 atoms, 8 k-points, 7 steps) on 16 vCPUs (AMD EPYC), summing to 6.1 min.", "r²SCAN single point, 11 runs (cell with vacuum): from 12 s (52 atoms, 3 k-points) to 40 s (78 atoms, 8 k-points) on 16 vCPUs (AMD EPYC), summing to 4.4 min.", "r²SCAN single point, 3 runs (26 atoms): from 14 s (6 k-points, cell with vacuum) to 22 s (12 k-points, cell with vacuum) on 4 vCPUs (AMD EPYC), summing to 53 s.", "r²SCAN single point, 2 runs (26 atoms): 13 s (40 k-points) and 22 s (36 k-points) on 4 vCPUs.", "r²SCAN single point with band energies, 4 runs (cell with vacuum): from 35 s (52 atoms, 12 k-points, bands at 29 k-points) to 1.7 min (78 atoms, 8 k-points, bands at 22 k-points) on 16 vCPUs (AMD EPYC), summing to 4.5 min.", "r²SCAN single point with band energies, 2 runs (26 atoms, bands at 1 k-point): 10 s (15 k-points) and 16 s (24 k-points) on 4 vCPUs (AMD EPYC).", "HSE06 single point with band energies (26 atoms, 15 k-points, bands at 3 k-points): 28 s on 16 vCPUs (Intel Xeon).", "HSE06 single point, 4 runs (cell with vacuum): from 21 s (26 atoms, 6 k-points) to 1.9 min (52 atoms, 6 k-points) on 16 vCPUs (AMD EPYC), summing to 4.9 min.", "Together these used 12 vCPU-hours.", "These runs were for 4 cuts of its faces together."]}}